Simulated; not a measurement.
{"property": "adsorption energy", "adsorbate": "Pt(MeCp)Me3", "adsorbate_name": "trimethyl(methylcyclopentadienyl)platinum", "adsorbate_formula": "C9H16Pt", "surface": "bare θ-TaN(0001), ending in Ta", "definition": "The energy of the slab with one adsorbate, less those of the relaxed clean slab and the free adsorbate, so that a negative one means binding. It has no zero-point, thermal or spin–orbit term.", "method": "Plane-wave PAW DFT, with a dipole correction and Gaussian smearing of 0.2 eV, extrapolated to none. r²SCAN+rVV10 relaxed the slabs at a cutoff of 570 eV with a shifted 2×2 mesh, and their energies are single points with a shifted 3×3 mesh. rev-vdW-DF2 and vdW-DF2 each relaxed the lowest structure and its references again, with no search of its own (so a looser form may be lower in it) and with the slab scaled to its own lattice, at 510 eV (570 for vdW-DF2). The free adsorbate is in a box, at Γ with 0.01 eV of smearing, relaxed from a conformer that the learned potential OrbMol chose. The DFT code's cutoffs are the middle of a smooth edge, and its single points have its search for lower electronic states. The slab's runs have no spin.", "slab": "The slab was cut from the bulk crystal, with 7 atomic layers, and Ta outermost on both sides. The lowest 3 are held at the bulk's places. Its cell has 48 Ta and 36 N, and one adsorbate on one side, which is 1.12 per nm².", "search": "The learned potential PET-MAD with D3 and another learned potential proposed poses from 240 starts and 48 further moves. DFT took a few steps in 14 trials, and went on to relax 3. The search was for the whole molecule, and didn't look for its reactions, whose products may lie much lower. A further search with PET-MAD, from 80 more starts, let the molecule's ligands slip on its metal, and DFT's trials include its best whole poses. Starts were put in contact, so a barrier may lie between the gas and a structure here.", "known_errors": "Against 5 measured energies of small molecules on RuO₂, IrO₂ and TiN, r²SCAN+rVV10 failed our check. It missed them by 0.47 eV on average (41% of their mean), mostly binding too strongly. The other methods' errors in the energies were 31% in rev-vdW-DF2, 17% in vdW-DF2 and 36% in RPBE. None of those adsorbates had Pt. Against the RPA on its own structures, on Cu, Ru, Mo and TiN, r²SCAN+rVV10 bound molecules more strongly by 0.42 eV on average (44%, in 38 cases), and atoms and radicals by 0.45 eV (12%, in 17). rev-vdW-DF2 did so by 21% and 13%. In 70 random cases, two searches that were at least as thorough as this one differed by over 0.05 eV in five (by up to 1.2 eV, or about 50%), and in a sixth only one of them found a minimum with the molecule whole. So a lower structure is missed in a few per cent or more. In 25 cases, 1.3 to 2 times the area moved the energy by 0.02 eV on average (1%), and 0.19 at most. On ten metallic faces two more held layers moved CO's and O's energies by 0.06 eV on average (2%), and by 0.13 at most.", "notes": ["A ligand has slipped or loosened, so that 4 of the molecule's 8 Pt–C bonds are still near a normal length.", "θ-TaN has the structure of WC, and isn't the usual hexagonal phase, ε. Barrier films are mostly cubic or amorphous.", "The energies here count from a higher, metastable form."], "doubts": ["Some of these results are doubtful; see the notes after them."], "adsorption_energy_eV": {"r²SCAN+rVV10": -6.46, "rev-vdW-DF2": -5.68, "vdW-DF2": null}, "why_null": {"vdW-DF2": "It didn't keep this form in that functional. It is split into C3H9Pt (bonded to the surface's Ta) and C6H7 (bonded to the surface's Ta). Within the adsorbate 5 Pt–C bonds opened."}, "agreement": "The 2 functionals agree on the sign. They span 0.78 eV, or 12% of r²SCAN+rVV10's value.", "lower_product_from_another_start": {"about": "So in r²SCAN+rVV10 the whole adsorbate is at best metastable. The barrier to this wasn't calculated and may be high, and other products may lie lower.", "binding": "It is split into C6H7Pt (bonded to the surface's Ta) and 3 × CH3 (bonded to the surface's Ta). Within the adsorbate 3 Pt–C bonds opened.", "energy_from_the_same_zero_eV": {"r²SCAN+rVV10": -8.77, "rev-vdW-DF2": -7.83, "vdW-DF2": -6.12}}, "in_r²SCAN+rVV10": {"geometry": {"about": "A bond here is a distance within 0.4 Å of the sum of two covalent radii, or 0.3 Å with H.", "binding": "Its Pt is bonded to 2 Ta of the surface; 5 of its C are each bonded to 1 Ta of the surface; 1 of its C is bonded to 2 Ta of the surface; 2 of its C are each bonded to 3 Ta of the surface; 3 of its H are each bonded to 1 Ta of the surface. Within the adsorbate 4 Pt–C bonds opened.", "bonds_to_the_surface": {"adsorbate Pt (which had bonds to 8 C) to surface Ta (which had 3 N among its neighbours)": {"ang": [2.55, 2.78], "bond_index_ICOBI": [0.55, 0.24]}, "adsorbate C (which had bonds to 2 C, 1 H and 1 Pt) to surface Ta (which had 3 N among its neighbours)": {"ang": [2.09, 2.21, 2.27, 2.35, 2.37, 2.56, 2.67], "bond_index_ICOBI": [0.63, 0.5, 0.43, 0.3, 0.34, 0.24, 0.24]}, "adsorbate C (which had bonds to 3 C and 1 Pt) to surface Ta (which had 3 N among its neighbours)": {"ang": [2.4, 2.52, 2.56], "bond_index_ICOBI": [0.28, 0.26, 0.24]}, "adsorbate H (which had bonds to 1 C) to surface Ta (which had 3 N among its neighbours)": {"ang": [2.04, 2.04, 2.07], "bond_index_ICOBI": [0.11, 0.11, 0.1]}, "adsorbate C (which had bonds to 1 C and 3 H) to surface Ta (which had 3 N among its neighbours)": {"ang": [2.58], "bond_index_ICOBI": [0.16]}, "adsorbate C (which had bonds to 3 H and 1 Pt) to surface Ta (which had 3 N among its neighbours)": {"ang": [2.59, 2.6], "bond_index_ICOBI": [0.27, 0.27]}}, "height_of_its_lowest_C_over_the_outermost_Ta_ang": 1.72, "its_most_changed_bonds_free_and_adsorbed_ang": {"Pt–C": [[2.327, 4.704], [2.325, 4.64], [2.349, 3.502], [2.328, 3.244]], "C–C": [[1.413, 1.559], [1.421, 1.53], [1.428, 1.529], [1.431, 1.524]], "C–H": [[1.089, 1.149], [1.091, 1.147], [1.09, 1.137], [1.079, 1.102]]}, "largest_move_in_the_slab_but_for_H_ang": {"Ta": 0.17}, "shortest_distance_to_its_periodic_images_ang": 2.51}, "parts_of_the_energy_eV": {"straining_the_slab": 0.54, "straining_the_adsorbate": 8.97, "between_its_periodic_images_without_the_slab": -0.06, "joining_the_two_in_those_shapes": -15.91}, "rVV10's_term_within_the_whole_eV": -1.31, "bader_charges_e": {"net_on_the_adsorbate's_atoms": -2.9, "at_its_closest_bonds_before_and_after": {"adsorbate Pt (which had bonds to 8 C)": [0.55, -0.1], "adsorbate H (which had bonds to 1 C)": [-0.01, -0.07], "adsorbate C (which had bonds to 3 C and 1 Pt)": [-0.06, -0.42], "adsorbate C (which had bonds to 1 C and 3 H)": [0.06, -0.05]}}, "dipole_of_the_free_adsorbate_debye": 1.8, "work_function_clean_and_covered_eV": [5.23, 3.35], "d_band_centre_of_the_clean_site_from_the_fermi_level_eV": {"Ta": 1.42}, "other_relaxed_structures": [{"binding": "2 of its C are each bonded to 1 Ta of the surface; 2 of its C are each bonded to 2 Ta of the surface; 1 of its C is bonded to 3 Ta of the surface; 2 of its H are each bonded to 1 Ta of the surface. Within the adsorbate 4 Pt–C bonds opened.", "closest_bonds": ["adsorbate C (which had bonds to 3 C and 1 Pt) to surface Ta (which had 3 N among its neighbours), 2.10 Å", "adsorbate C (which had bonds to 2 C, 1 H and 1 Pt) to surface Ta (which had 3 N among its neighbours), 2.25 Å"], "energy_from_the_same_zero_eV": -3.32}], "structure": {"about": "In Å, from the slab's nearest atom, with z along the outward normal.", "cell_ang": [[10.15, 0.0, 0.0], [-5.075, 8.79, 0.0], [0.0, 0.0, 30.0]], "adsorbate": ["Pt -2.49 0.20 2.10", "C -2.55 -4.50 1.95", "C -1.76 -3.21 1.75", "C -0.41 -3.25 2.45", "C -2.72 -2.11 2.21", "C -4.07 -2.62 1.82", "C -4.00 -4.16 1.63", "H -2.36 -5.09 2.84", "H -0.43 -2.57 3.31", "H 0.53 -2.89 1.92", "H -0.17 -4.25 2.79", "H -2.59 -1.90 3.28", "H -4.90 -2.22 2.41", "H -4.69 -4.81 2.21", "C -2.46 2.05 3.12", "H -2.64 1.75 4.16", "H -3.24 2.73 2.79", "H -1.50 2.56 3.05", "C -4.58 0.26 2.54", "H -4.59 -0.39 3.43", "H -5.47 -0.20 1.98", "H -4.91 1.25 2.83", "C -0.43 0.10 2.55", "H -0.43 -0.54 3.44", "H 0.36 -0.47 1.95", "H -0.01 1.06 2.83"], "nearest_atoms_of_the_slab": ["Ta 0.00 0.00 0.00", "Ta -5.08 0.06 0.00", "Ta 0.01 -2.97 -0.08", "Ta -2.51 -4.48 -0.15", "Ta -5.10 -2.98 -0.11", "Ta -2.59 -1.61 -0.01", "Ta -2.55 1.54 -0.06", "Ta -5.08 -5.86 -0.12", "Ta 2.53 -1.47 -0.13", "N -4.24 -4.43 -1.58", "Ta 2.53 -4.39 -0.15", "N -1.67 -2.95 -1.56", "Ta 0.04 -5.88 -0.15", "Ta -7.61 1.42 -0.11", "N -4.23 -1.48 -1.53", "N 0.84 -1.48 -1.53", "N -1.70 -0.02 -1.49", "N -6.77 -0.01 -1.55", "N 0.85 -4.40 -1.58", "N -1.69 -5.89 -1.59"]}}, "as_the_other_functionals_relaxed_it": {"rev-vdW-DF2": {"lattice_longer_by_percent": 0.3, "bond_from_its_Pt_to_Ta_ang": 2.56}}, "orbital_levels_from_the_vacuum_eV": {"about": "An empty level within 1.2 eV of the vacuum is left out.", "r²SCAN+rVV10": {"free_adsorbate": {"highest_filled": -5.28}}}, "notes_on_the_results": {"doubts": ["It counts as whole, but has 4 Pt–C bonds stretched by over 18%, and so has gone part of the way to a reaction."]}, "runs_below": "They are those on the slab with its adsorbate, and any that ran out of memory. The references' had like inputs, and are left out with their warnings. The first steps were stopped after six on purpose, which the DFT code can call a failure.", "run_times": ["relaxations with a learned potential, and not DFT (110 atoms): 37 s on one shared H100.", "search for poses with the learned potential PET-MAD-S 1.6.0 and D3, 2 runs (110 atoms): 970 to 1,291 s each on 16 vCPUs (AMD EPYC, Intel Xeon).", "r²SCAN+rVV10 first steps from several poses in the DFT code, 4 runs (110 atoms): 594 to 2,223 s each on 8 vCPUs (AMD EPYC, Intel Xeon).", "r²SCAN+rVV10 relaxation, 3 runs (110 atoms): 282 to 1,246 s each on 8 vCPUs (AMD EPYC, Intel Xeon).", "run in the DFT code that needed more memory, 2 runs: 762 to 1,836 s each on 8 vCPUs (AMD EPYC, Intel Xeon).", "r²SCAN+rVV10 single point (110 atoms): 1,589 s on 16 vCPUs (Intel Xeon).", "r²SCAN+rVV10 single point, 2 runs (110 atoms): 884 to 2,078 s each on 8 vCPUs (AMD EPYC, Intel Xeon).", "rev-vdW-DF2 relaxation, 2 runs (110 atoms): 743 to 2,299 s each on 8 vCPUs (Intel Xeon).", "rev-vdW-DF2 single point, 2 runs (110 atoms): 174 to 181 s each on 8 vCPUs (AMD EPYC).", "vdW-DF2 relaxation, 2 runs (110 atoms): 864 to 2,376 s each on 8 vCPUs (AMD EPYC, Intel Xeon).", "vdW-DF2 single point, 2 runs (110 atoms): 432 to 487 s each on 8 vCPUs (Intel Xeon)."]}